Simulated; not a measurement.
{"material": "amorphous Zr₀.₈Ta₀.₂O₂.₁ on monolayer WS₂", "family": "amorphous insulators on monolayer channels", "design": {"channel": "WS2", "host": "Zr", "guest": "Ta", "share": 0.2, "nitrogen": 0}, "what": "one periodic stack of amorphous Zr₀.₈Ta₀.₂O₂.₁ and monolayer WS₂, with two interfaces", "formula": "Ta8W12Zr32H8O88S24", "method": "A stack is periodic, with one perfect trigonal prismatic sheet of 12 formula units between the two faces of a film of the insulator. The film was melted and quenched alone by the learned potential PET-MAD, with every mass set to 25 u, and four hydrogens on each face, which extra anions balance (two H₂O in an oxide). Restraints kept it within 21 Å, the anions apart, and each hydrogen on an anion near its face. That potential, with D3's dispersion, laid the sheet on the film and set the stack's height. Then r²SCAN+rVV10 relaxed its atoms for up to about eight steps at Γ, and r²SCAN at one other k-point lined up the sheet and the film's middle by the potentials at their atoms. The insulator's edges are medians over 6 cells of the glass alone, which PET-MAD quenched and r²SCAN relaxed. They are from PBE0 with 1/ε∞ of exact exchange, in one snapshot of PET-MAD's zero-point and 300 K vibrations. The sheet is cut from the 2H crystal, as r²SCAN+rVV10 relaxes that. Its edges are the free sheet's in HSE06, each moved as spin–orbit coupling moves r²SCAN's. The code is our DFT code, but for the crystal, the spin–orbit shifts and the glass's ε∞, which are VASP's.", "check_against_measurements": {"summary": "This method failed its check, against 20 barriers for holes by photoemission on MoS₂ and WS₂ of one or more layers. A change of insulator was 1.31 eV off (root mean square), where 0.5 was allowed and predicting no change gives 1.28. The values were 1.0 eV off, and the worst, one each of TiO₂ and ZnO, 2.5 eV. Three changes of channel on silica were 0.95 eV off, against 0.57. Six conduction edges by internal photoemission were from 0.4 eV too low to 1.4 eV too high. These figures are from before hydrogen was tethered to the anions in the melt. The channel's gap, which the barrier for electrons subtracts, is unchecked, as are the density, the permittivity and the bonds.", "properties": {}}, "caveats": ["The barriers rest on the dipoles of the film's faces, which the potential and the assumed amount of hydrogen set, and the standard errors leave that out. The potential feels no long-range field, and nothing keeps a film unpolarised. So a stack's barriers are for the film's middle, between faces whose own can differ by 2 eV. An insulator that is grown on a sheet may meet it quite differently, and its screening of the sheet's gap isn't included.", "A stack has a gap if r²SCAN gives it over 0.3 eV at its one k-point. The others are averaged in, and the mean is unsound if they are the majority.", "By our own rule, a cell is partly crystallised if its cations' strongest Bragg peak is over half a perfect crystal's. Glassy ones have 0.15 to 0.4 of it, and some lie between.", "The hybrid's gaps of these glasses can miss those of real films by about 2 eV either way. Silica's is 9.9 eV against a measured 8.9 (Afanas'ev and Stesmans, 2000).", "The quick quench leaves defects in some films, such as molecules of water, or silicon with under four anions."], "against_photoemission": "This very pair wasn't compared. In the check's ZrO₂ on monolayer WS₂, the barrier for holes is 0.57 eV below one group's measured value. This design may miss by another amount.", "this_stack": {"electron_barrier_ev": 1.066, "hole_barrier_ev": 2.393, "r2scan_gap_at_one_k_point_ev": 2.47}, "mean_of_all_stacks": {"electron_barrier_ev": 1.223, "hole_barrier_ev": 2.236, "percent_with_a_gap": 100.0}, "partly_crystallised": false, "strongest_bragg_peak_of_the_cations": 0.242, "closest_pair_across_without_hydrogen": {"atoms": "S–O", "angstrom": 2.93}, "hydrogens_on_no_anion": 0, "oxygens_with_two_or_more_hydrogens": 1, "quench_ps": 14.7, "structure_from_learned_potential": {"lattice_angstrom": [[10.97, 0.0, 0.0], [-5.485, 9.5, 0.0], [0.0, 0.0, 26.433]], "sites_fractional": [["W", 0.1637, 0.6478, 0.0588], ["S", 0.8305, 0.3155, 0.0005], ["S", 0.8307, 0.3153, 0.1181], ["W", 0.3297, 0.9807, 0.0586], ["S", 0.997, 0.6478, 0.9998], ["S", 0.9978, 0.6488, 0.1182], ["W", 0.1633, 0.1468, 0.058], ["S", 0.8308, 0.8157, 0.0], ["S", 0.8309, 0.8148, 0.1181], ["W", 0.33, 0.4816, 0.0581], ["S", 0.996, 0.1478, 0.0007], ["S", 0.9988, 0.1491, 0.118], ["W", 0.497, 0.8149, 0.0588], ["S", 0.1629, 0.4808, 0.9993], ["S", 0.1651, 0.4818, 0.1179], ["W", 0.4976, 0.3149, 0.058], ["S", 0.1636, 0.9809, 0.9993], ["S", 0.164, 0.9823, 0.1178], ["W", 0.6642, 0.6488, 0.059], ["S", 0.3303, 0.3148, 0.999], ["S", 0.3298, 0.3137, 0.1155], ["W", 0.8306, 0.9814, 0.0595], ["S", 0.4979, 0.649, 0.9996], ["S", 0.496, 0.6474, 0.1174], ["W", 0.6637, 0.1483, 0.0591], ["S", 0.3308, 0.8145, 0.9996], ["S", 0.3306, 0.8148, 0.1178], ["W", 0.8308, 0.4824, 0.0593], ["S", 0.4977, 0.1477, 0.9996], ["S", 0.4964, 0.1487, 0.1175], ["W", 0.9976, 0.8148, 0.0589], ["S", 0.6649, 0.4828, 0.9997], ["S", 0.6623, 0.4815, 0.1178], ["W", 0.9977, 0.3156, 0.0591], ["S", 0.6649, 0.9823, 0.0002], ["S", 0.6635, 0.9814, 0.1182], ["Zr", 0.4868, 0.7629, 0.5129], ["Zr", 0.3486, 0.0227, 0.6589], ["O", 0.3284, 0.7798, 0.5387], ["Ta", 0.6849, 0.0709, 0.6051], ["O", 0.0995, 0.2651, 0.7969], ["O", 0.0769, 0.7364, 0.522], ["O", 0.6091, 0.5518, 0.508], ["Zr", 0.5136, 0.2849, 0.5673], ["O", 0.246, 0.4723, 0.681], ["Zr", 0.5603, 0.3443, 0.3456], ["O", 0.8819, 0.3529, 0.5196], ["Zr", 0.2879, 0.6688, 0.7122], ["O", 0.1203, 0.5982, 0.6614], ["Ta", 0.0537, 0.1087, 0.4627], ["O", 0.4598, 0.4101, 0.7076], ["Zr", 0.1962, 0.7304, 0.5979], ["O", 0.5728, 0.1921, 0.5055], ["O", 0.025, 0.7577, 0.8012], ["O", 0.384, 0.1049, 0.728], ["O", 0.3515, 0.8327, 0.6538], ["O", 0.9205, 0.3617, 0.2407], ["O", 0.4161, 0.865, 0.343], ["O", 0.8996, 0.9279, 0.4423], ["Zr", 0.4211, 0.1581, 0.451], ["Zr", 0.3507, 0.445, 0.2864], ["O", 0.632, 0.1589, 0.809], ["O", 0.0972, 0.6904, 0.2983], ["O", 0.1432, 0.1866, 0.6802], ["O", 0.6715, 0.2495, 0.7177], ["O", 0.4665, 0.1354, 0.3788], ["O", 0.3616, 0.2519, 0.3104], ["Zr", 0.2272, 0.1926, 0.8333], ["O", 0.8452, 0.7576, 0.5335], ["O", 0.3211, 0.549, 0.7808], ["O", 0.9653, 0.9644, 0.3403], ["Zr", 0.8959, 0.5348, 0.5424], ["O", 0.371, 0.5046, 0.3962], ["O", 0.7738, 0.4448, 0.3376], ["Zr", 0.4644, 0.721, 0.3827], ["Zr", 0.4259, 0.4582, 0.4679], ["O", 0.9182, 0.2298, 0.8986], ["O", 0.1714, 0.32, 0.3254], ["O", 0.3548, 0.3948, 0.2163], ["O", 0.8369, 0.5546, 0.4722], ["Zr", 0.0099, 0.1195, 0.7338], ["Zr", 0.0508, 0.3911, 0.6452], ["O", 0.2891, 0.9617, 0.4654], ["Ta", 0.0366, 0.8827, 0.5616], ["O", 0.2456, 0.6148, 0.3601], ["Zr", 0.0027, 0.7871, 0.3356], ["O", 0.3465, 0.8423, 0.7662], ["O", 0.9035, 0.9121, 0.7139], ["O", 0.9781, 0.4064, 0.3564], ["O", 0.0716, 0.5211, 0.5726], ["O", 0.8537, 0.2327, 0.613], ["O", 0.6779, 0.9515, 0.6556], ["Zr", 0.66, 0.6288, 0.585], ["O", 0.5991, 0.2058, 0.2933], ["O", 0.5218, 0.376, 0.4173], ["O", 0.797, 0.1098, 0.3232], ["O", 0.4941, 0.7074, 0.7096], ["O", 0.1549, 0.342, 0.5914], ["O", 0.2141, 0.9264, 0.5954], ["O", 0.0748, 0.7193, 0.4009], ["O", 0.8265, 0.669, 0.3886], ["O", 0.4771, 0.4486, 0.5963], ["O", 0.1349, 0.495, 0.8681], ["O", 0.6803, 0.7208, 0.7681], ["Zr", 0.4101, 0.0253, 0.3105], ["Zr", 0.9471, 0.7769, 0.6737], ["O", 0.952, 0.2741, 0.7119], ["O", 0.5442, 0.1205, 0.6131], ["O", 0.3988, 0.7851, 0.4432], ["Zr", 0.1662, 0.1354, 0.3463], ["O", 0.2168, 0.5341, 0.2525], ["Zr", 0.8182, 0.2993, 0.3055], ["Zr", 0.5227, 0.2469, 0.7795], ["Zr", 0.2063, 0.76, 0.4601], ["O", 0.7652, 0.2991, 0.4226], ["Zr", 0.2026, 0.9224, 0.7757], ["O", 0.8781, 0.5952, 0.708], ["Ta", 0.2732, 0.7082, 0.2923], ["O", 0.4477, 0.6629, 0.299], ["O", 0.3373, 0.0863, 0.8252], ["O", 0.1521, 0.8847, 0.6989], ["O", 0.3885, 0.2754, 0.5077], ["Zr", 0.6798, 0.7153, 0.2878], ["Zr", 0.7473, 0.1787, 0.4799], ["O", 0.3384, 0.551, 0.512], ["O", 0.6657, 0.7888, 0.222], ["O", 0.1081, 0.0416, 0.5186], ["O", 0.6783, 0.8214, 0.3528], ["Zr", 0.7695, 0.7014, 0.458], ["O", 0.6765, 0.4567, 0.7873], ["Zr", 0.1008, 0.3909, 0.5215], ["O", 0.861, 0.7268, 0.2814], ["O", 0.7149, 0.0226, 0.4269], ["O", 0.7234, 0.7128, 0.6592], ["Zr", 0.3197, 0.3495, 0.6497], ["O", 0.2171, 0.134, 0.4187], ["O", 0.1102, 0.5889, 0.7602], ["Zr", 0.8935, 0.5623, 0.7775], ["O", 0.9696, 0.9293, 0.6159], ["Zr", 0.894, 0.5057, 0.4046], ["O", 0.9036, 0.3733, 0.7974], ["O", 0.4134, 0.3562, 0.8117], ["O", 0.1083, 0.0443, 0.7815], ["O", 0.3602, 0.1925, 0.6217], ["O", 0.7676, 0.0245, 0.7504], ["O", 0.1895, 0.3272, 0.4628], ["O", 0.1467, 0.1716, 0.9004], ["O", 0.658, 0.0041, 0.5378], ["Ta", 0.125, 0.454, 0.8037], ["Zr", 0.4987, 0.5343, 0.7648], ["Ta", 0.8218, 0.0103, 0.3745], ["O", 0.2022, 0.9727, 0.3236], ["O", 0.9721, 0.6927, 0.6062], ["O", 0.0895, 0.5114, 0.4535], ["Ta", 0.695, 0.83, 0.7098], ["O", 0.5624, 0.5075, 0.3035], ["Zr", 0.1472, 0.4193, 0.3933], ["O", 0.9497, 0.1775, 0.4991], ["O", 0.0072, 0.1754, 0.3958], ["O", 0.5813, 0.7047, 0.4472], ["O", 0.5782, 0.745, 0.5743], ["O", 0.3514, 0.8762, 0.2535], ["Ta", 0.7743, 0.2047, 0.7586], ["O", 0.7127, 0.4497, 0.5809], ["H", 0.1169, 0.4731, 0.2441], ["H", 0.391, 0.3352, 0.2059], ["H", 0.589, 0.799, 0.2096], ["H", 0.8891, 0.3479, 0.2059], ["H", 0.8336, 0.212, 0.8813], ["H", 0.0604, 0.1745, 0.9056], ["H", 0.4428, 0.9039, 0.776], ["H", 0.9846, 0.33, 0.8938]]}, "structure_after_r2scan": {"lattice_angstrom": [[10.97, 0.0, 0.0], [-5.485, 9.5, 0.0], [0.0, 0.0, 26.433]], "sites_fractional": [["W", 0.1521, 0.6153, 0.0586], ["S", 0.8189, 0.2833, 1.0], ["S", 0.8191, 0.283, 0.1181], ["W", 0.3187, 0.949, 0.0584], ["S", 0.9855, 0.6156, 0.9993], ["S", 0.9864, 0.6165, 0.1183], ["W", 0.1512, 0.1143, 0.058], ["S", 0.8188, 0.7829, 0.9994], ["S", 0.8194, 0.7822, 0.1182], ["W", 0.3189, 0.4494, 0.0583], ["S", 0.9838, 0.1149, 0.9999], ["S", 0.9861, 0.1156, 0.1183], ["W", 0.4853, 0.7825, 0.0585], ["S", 0.1518, 0.4485, 0.9991], ["S", 0.153, 0.4492, 0.1182], ["W", 0.4868, 0.2825, 0.0583], ["S", 0.1519, 0.9484, 0.9987], ["S", 0.1522, 0.9491, 0.1179], ["W", 0.6522, 0.6162, 0.0588], ["S", 0.3199, 0.2825, 0.9991], ["S", 0.3181, 0.28, 0.116], ["W", 0.8184, 0.9488, 0.0592], ["S", 0.4857, 0.6161, 0.9991], ["S", 0.4849, 0.6158, 0.1178], ["W", 0.6517, 0.1156, 0.0589], ["S", 0.3185, 0.7821, 0.9991], ["S", 0.3186, 0.7824, 0.118], ["W", 0.8191, 0.4502, 0.059], ["S", 0.486, 0.1155, 0.999], ["S", 0.485, 0.1156, 0.1181], ["W", 0.9857, 0.7825, 0.0586], ["S", 0.6532, 0.4502, 0.9992], ["S", 0.6518, 0.4494, 0.1183], ["W", 0.9861, 0.2827, 0.0589], ["S", 0.6525, 0.9496, 0.9994], ["S", 0.6515, 0.9491, 0.1182], ["Zr", 0.4925, 0.7756, 0.5126], ["Zr", 0.3521, 0.0331, 0.659], ["O", 0.3335, 0.7909, 0.5391], ["Ta", 0.6871, 0.0781, 0.6053], ["O", 0.1055, 0.2737, 0.7962], ["O", 0.0814, 0.7482, 0.5223], ["O", 0.6128, 0.563, 0.5079], ["Zr", 0.5184, 0.2939, 0.5673], ["O", 0.2457, 0.4785, 0.6818], ["Zr", 0.5647, 0.3535, 0.3454], ["O", 0.8863, 0.3643, 0.5194], ["Zr", 0.29, 0.6764, 0.7124], ["O", 0.1233, 0.608, 0.6615], ["Ta", 0.0595, 0.1199, 0.4628], ["O", 0.4634, 0.4239, 0.7061], ["Zr", 0.2014, 0.7415, 0.598], ["O", 0.5745, 0.1975, 0.5058], ["O", 0.0251, 0.7659, 0.8004], ["O", 0.3845, 0.1138, 0.7282], ["O", 0.3552, 0.8431, 0.6544], ["O", 0.9306, 0.3725, 0.2409], ["O", 0.4204, 0.8754, 0.3427], ["O", 0.9043, 0.9392, 0.4422], ["Zr", 0.4255, 0.1679, 0.4508], ["Zr", 0.3563, 0.4532, 0.2848], ["O", 0.6349, 0.1658, 0.8098], ["O", 0.1009, 0.6979, 0.299], ["O", 0.1507, 0.1928, 0.6811], ["O", 0.6728, 0.2522, 0.7181], ["O", 0.4679, 0.1444, 0.3783], ["O", 0.3661, 0.2613, 0.3096], ["Zr", 0.2303, 0.1997, 0.834], ["O", 0.8488, 0.7674, 0.5343], ["O", 0.3223, 0.558, 0.7812], ["O", 0.9707, 0.9745, 0.3411], ["Zr", 0.9005, 0.5461, 0.5428], ["O", 0.3751, 0.5168, 0.397], ["O", 0.7788, 0.4548, 0.3378], ["Zr", 0.4688, 0.7324, 0.3827], ["Zr", 0.4295, 0.4683, 0.4679], ["O", 0.9185, 0.22, 0.8909], ["O", 0.1791, 0.3322, 0.3257], ["O", 0.3733, 0.4143, 0.2155], ["O", 0.8416, 0.5664, 0.4726], ["Zr", 0.0146, 0.127, 0.7337], ["Zr", 0.052, 0.4005, 0.6457], ["O", 0.2915, 0.9713, 0.4653], ["Ta", 0.0406, 0.8932, 0.5617], ["O", 0.2484, 0.6268, 0.3611], ["Zr", 0.0082, 0.7968, 0.3356], ["O", 0.3477, 0.8496, 0.7665], ["O", 0.9065, 0.9195, 0.7141], ["O", 0.9797, 0.4132, 0.3576], ["O", 0.0761, 0.5325, 0.5727], ["O", 0.8551, 0.2412, 0.6127], ["O", 0.6813, 0.9602, 0.6559], ["Zr", 0.6619, 0.6384, 0.5848], ["O", 0.6057, 0.2166, 0.2939], ["O", 0.5229, 0.3848, 0.417], ["O", 0.8041, 0.1211, 0.3234], ["O", 0.4967, 0.7156, 0.7099], ["O", 0.1566, 0.3516, 0.5919], ["O", 0.2186, 0.9371, 0.5955], ["O", 0.077, 0.7297, 0.4015], ["O", 0.8281, 0.6779, 0.3887], ["O", 0.4799, 0.4575, 0.5955], ["O", 0.132, 0.5005, 0.8681], ["O", 0.6834, 0.726, 0.7677], ["Zr", 0.4147, 0.0359, 0.3094], ["Zr", 0.9497, 0.7842, 0.6741], ["O", 0.9554, 0.2796, 0.7118], ["O", 0.5473, 0.1286, 0.6132], ["O", 0.4028, 0.7967, 0.4432], ["Zr", 0.1715, 0.1459, 0.3463], ["O", 0.2207, 0.5431, 0.2528], ["Zr", 0.8241, 0.31, 0.3049], ["Zr", 0.525, 0.2521, 0.78], ["Zr", 0.2099, 0.7698, 0.4601], ["O", 0.763, 0.3097, 0.4239], ["Zr", 0.2044, 0.9298, 0.7758], ["O", 0.8773, 0.6016, 0.7079], ["Ta", 0.2773, 0.7173, 0.2923], ["O", 0.4497, 0.6703, 0.3001], ["O", 0.3392, 0.0922, 0.8254], ["O", 0.1548, 0.8924, 0.6989], ["O", 0.3945, 0.2858, 0.5075], ["Zr", 0.6838, 0.7243, 0.2877], ["Zr", 0.7519, 0.1888, 0.4802], ["O", 0.3411, 0.562, 0.5114], ["O", 0.6649, 0.7955, 0.2224], ["O", 0.1121, 0.0544, 0.5196], ["O", 0.6821, 0.8324, 0.3525], ["Zr", 0.7741, 0.7128, 0.4579], ["O", 0.68, 0.4604, 0.7873], ["Zr", 0.1051, 0.4029, 0.5213], ["O", 0.8659, 0.7387, 0.2818], ["O", 0.7208, 0.0342, 0.4267], ["O", 0.7274, 0.723, 0.6587], ["Zr", 0.3216, 0.3583, 0.6487], ["O", 0.2209, 0.1431, 0.4188], ["O", 0.1112, 0.5952, 0.7599], ["Zr", 0.8959, 0.5697, 0.7773], ["O", 0.9742, 0.9384, 0.6164], ["Zr", 0.8959, 0.5148, 0.405], ["O", 0.906, 0.3806, 0.7965], ["O", 0.4152, 0.3613, 0.81], ["O", 0.1104, 0.0515, 0.7823], ["O", 0.3657, 0.2034, 0.6218], ["O", 0.7691, 0.029, 0.7511], ["O", 0.1943, 0.337, 0.463], ["O", 0.1536, 0.1849, 0.9013], ["O", 0.6622, 0.0124, 0.5376], ["Ta", 0.1259, 0.4601, 0.8038], ["Zr", 0.4996, 0.5423, 0.7647], ["Ta", 0.8273, 0.0201, 0.3745], ["O", 0.206, 0.9825, 0.323], ["O", 0.978, 0.7031, 0.6065], ["O", 0.0936, 0.5216, 0.4537], ["Ta", 0.6977, 0.8376, 0.7101], ["O", 0.5672, 0.5182, 0.3052], ["Zr", 0.1522, 0.4303, 0.3931], ["O", 0.9542, 0.1895, 0.4981], ["O", 0.0133, 0.186, 0.3956], ["O", 0.5859, 0.7169, 0.4475], ["O", 0.5773, 0.7526, 0.5752], ["O", 0.3539, 0.885, 0.2535], ["Ta", 0.7758, 0.2094, 0.7596], ["O", 0.7164, 0.4601, 0.5803], ["H", 0.1206, 0.4829, 0.2441], ["H", 0.3641, 0.3383, 0.1944], ["H", 0.5872, 0.8022, 0.2088], ["H", 0.9015, 0.3537, 0.2059], ["H", 0.8216, 0.1966, 0.8932], ["H", 0.062, 0.1768, 0.9067], ["H", 0.4412, 0.9036, 0.7805], ["H", 0.9743, 0.3226, 0.8905]]}, "definitions": "The barrier for holes is the channel's valence edge less the insulator's, and that for electrons is the insulator's conduction edge less the channel's. By our own rule, the glass's valence edge passes over one filled level for every 20 anions, which in oxides usually puts it 0.2 to 0.7 eV under the highest, and with nitrogen can put it further. Its conduction edge passes over up to as many empty levels that are spread over fewer than ten atoms.", "run_times": ["r²SCAN and HSE06 on the channel in our DFT code, 2 runs (3 to 12 atoms): 22 to 28 s each on 16 vCPUs (AMD EPYC, Intel Xeon).", "melt, quench and vibrations of the glass with PET-MAD, 6 runs (93 atoms): 1,764 to 1,951 s each on 4 vCPUs (AMD EPYC).", "r²SCAN relaxation of the glass in our DFT code, 6 runs (93 atoms): 109 to 373 s each on 16 vCPUs (AMD EPYC, Intel Xeon).", "levels of the glass in our DFT code, once with HSE06 and twice with dielectric-dependent PBE0, 6 runs (93 atoms): 173 to 375 s each on 16 vCPUs (AMD EPYC).", "melt and quench of the film with PET-MAD, 16 runs (136 atoms): 1,076 to 2,406 s each on 4 vCPUs (AMD EPYC, Intel Xeon).", "relaxation of the sheet on the film with PET-MAD and D3, 16 runs (172 atoms): 397 to 988 s each on 4 vCPUs (AMD EPYC).", "r²SCAN+rVV10 relaxation of the stack in our DFT code, 16 runs (172 atoms): 67 to 182 s each on 16 vCPUs (AMD EPYC, Intel Xeon)."]}